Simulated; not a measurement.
{"step": "CH2CH* + O* → CH2C* + OH*", "face": "W(110)", "about": "Part of a network of reactions for the thermal atomic layer deposition of W on itself. The slab was cut from the crystal at rev-vdW-DF2's lattice (a = 3.172 Å), and is 6.7 Å thick, with its lowest 50% of atoms held. In rev-vdW-DF2's tests of this slab with Cl, CO and an adatom, a finer k-mesh than the energies' moved an energy of adsorption by up to 0.04 eV (2.1%), a wider cell (where the site was the same) by 0.010 eV (0.5%), and more held layers by 0.02 eV (0.8%), where the percentages are of those energies' mean size.", "method": "Plane-wave PAW DFT in our DFT code. rev-vdW-DF2 made the structures and vibrations, from starts that learned potentials proposed, and r²SCAN+rVV10, optB88-vdW and RPBE are single points on those structures. optB88-vdW is close kin to rev-vdW-DF2, so their agreement shows little, and RPBE has no dispersion, so it binds large fragments too weakly. A star marks what is adsorbed. Each fragment is alone in its cell on a clean face, where a film that grows is crowded and rough. Energies are electronic, with no zero-point energy unless they say so. The slab is W64, with its lowest 32 atoms held, in a cell of 1.14 nm² by 22.5 Å, with a dipole correction. Its k-mesh is 3×3 for structures and 3×3 for energies, which are extrapolated from a Gaussian smearing of 0.2 eV. Each energy had a search for lower electronic states. rev-vdW-DF2's also tested for a magnet, and the other methods have spin only where it found one. Wavenumbers are with the slab held still, so by the reduced mass the stretch of a bond to one of its atoms is too low, by up to about half where that atom is much the lighter. Reactants and products are each at their lowest found, and apart, from runs that aren't among those timed here. Atoms count as bonded within 1.22 times the sum of their covalent radii plus 0.1 Å, and hollows of different stacking aren't told apart.", "search": "The learned potential PET-MAD began 18 scans and 40 guesses with the bonds half made, and refined the lowest, which it also tried at 24 other places. Another learned potential climbed from 32 copies of the lowest tops. DFT tried 4 of the lowest paths, and a lower one may exist. Moves between sites and conformers are taken to be faster than the step. One calculator jumped between all these structures, which is the likely cause of any warning on its trajectory's energy.", "known_errors": ["Against 15 barriers of small molecules on Ru, Rh, Ir and NiAl, derived from measurements (three are those of functionals that match molecular beams, one of them RPBE), the mean absolute error was 0.41 eV (46% of the mean size) in rev-vdW-DF2, 0.50 (55%) in r²SCAN+rVV10, 0.35 (39%) in optB88-vdW and 0.16 (18%) in RPBE. On average rev-vdW-DF2 put the 7 from the gas 0.56 eV (77%) too low, the 5 splittings on the surface 0.29 eV (31%) too low and the 3 recombinations 0.28 eV (22%) too high. In rev-vdW-DF2, 29 differences between them of over 0.2 eV (0.87 on average) were 58% off, and 86% had the right sign. So rev-vdW-DF2 missed our pass mark (0.2 eV and 25%, with differences under 50% off and 85% right in sign). RPBE met it. Trends between faces are barely tested. No measured case had a halogen, a precursor or a large ligand, or was on Mo or a silicide.", "A random 162 steps were searched again on PET-MAD alone, about three times as hard and from another seed. In rev-vdW-DF2 its top was over 0.1 eV lower (about 14% of a typical barrier) in 24, and that much higher in 11. Only 10 of the lower ones were converged saddles that lead to the products, and those were at most 0.5 eV lower.", "As a test of the program alone, VASP made r²SCAN+rVV10 single points on the same structures for 1099 steps of smaller fragments without spin. Its barriers differed from our DFT code's by a mean 0.004 eV (0.6% of their mean size), and by at most 0.03."], "outcome": "The top is a saddle that was converged on DFT's forces, with a negative curvature along its mode. DFT relaxations from its two sides gave the structures before and after it. Those could stop at 0.05 eV/Å, so either may be a shelf and no true minimum.", "top_above_the_reactants_eV": {"rev-vdW-DF2": 1.64, "r²SCAN+rVV10": 1.74, "optB88-vdW": 1.69, "RPBE": 1.67, "range": "0.10 eV, 6% of their mean size (0.10 eV without RPBE)"}, "reaction_energy_eV": {"rev-vdW-DF2": 1.09, "r²SCAN+rVV10": 1.1, "optB88-vdW": 1.08, "RPBE": 1.08, "range": "0.02 eV, 2% of their mean size (0.02 eV without RPBE)", "signs": "agree"}, "rates": {"about": "By transition-state theory, at kT/h over the highest in free energy of the top and the two sides, with no tunnelling, diffusion or count of equivalent paths. Where two fragments meet, a constant is per site, and is to be multiplied by both coverages. The adsorbate's atoms vibrate harmonically on a rigid slab, with imaginary modes and those under 50 cm⁻¹ raised to that, which understates the entropy of what is loosely bound.", "°C": [200, 300, 400], "forward": {"rev-vdW-DF2_zero_point_change_to_the_top_eV": -0.13, "rev-vdW-DF2_prefactor_over_the_top_at_300_°C_per_s": "1.1e+13", "log10_rate_constant_per_s": {"rev-vdW-DF2": [-3.2, -0.3, 1.7], "r²SCAN+rVV10": [-4.2, -1.1, 1.0], "optB88-vdW": [-3.7, -0.7, 1.4], "RPBE": [-3.5, -0.5, 1.5], "range": [1.0, 0.8, 0.7], "range_without_RPBE": [1.0, 0.8, 0.7]}}, "backward": {"rev-vdW-DF2_zero_point_change_to_the_top_eV": -0.14, "rev-vdW-DF2_prefactor_over_the_top_at_300_°C_per_s": "5.0e+12", "log10_rate_constant_per_s": {"rev-vdW-DF2": [8.3, 9.1, 9.6], "r²SCAN+rVV10": [7.4, 8.3, 9.0], "optB88-vdW": [7.7, 8.6, 9.3], "RPBE": [7.9, 8.8, 9.4], "range": [0.9, 0.8, 0.6], "range_without_RPBE": [0.9, 0.8, 0.6]}}}, "in_rev-vdW-DF2": {"apart": {"CH2CH*": "C to 3 W; C to 2 W; H to 1 W", "O*": "O to 3 W", "CH2C*": "C to 3 W; C to 2 W", "OH*": "O to 3 W"}, "along_the_path": {"before": {"eV_against_the_top_on_the_structures_mesh": -1.6, "parting_C1–H2_Å": 1.11, "forming_H2–O6_Å": 2.54, "bonded": "C to 3 W; C to 2 W; H to 1 W; O to 3 W"}, "top": {"eV_against_the_top_on_the_structures_mesh": 0.0, "parting_C1–H2_Å": 1.59, "forming_H2–O6_Å": 1.24, "bonded": "C to 3 W; H to 1 W; C to 2 W; O to 3 W"}, "after": {"eV_against_the_top_on_the_structures_mesh": -0.47, "parting_C1–H2_Å": 2.86, "forming_H2–O6_Å": 0.98, "bonded": "C to 3 W; C to 2 W; O to 2 W"}}, "at_the_top": {"bonds_to_the_slab_Å": {"C1–W(s)": [2.12, 2.14, 2.27], "H2–W(s)": [2.03], "C3–W(s)": [2.23, 2.6], "O6–W(s)": [2.12, 2.14, 2.25]}, "own_bonds_Å": {"C1–C3": 1.47, "C3–H4": 1.13, "C3–H5": 1.1, "H2–O6": 1.24}, "bader_charge_e": -1.95, "bader_charges_e": {"C1": -0.94, "H2": 0.42, "C3": -0.33, "H4": -0.02, "H5": 0.06, "O6": -1.14}, "work_function_eV": {"clean": 5.02, "with_it": 4.8}, "d_band_centre_of_the_bonded_atoms_when_clean_eV": 0.0, "largest_move_of_a_slab_atom_Å": 0.11, "wavenumbers_cm-1": "1523i 190 273 312 372 390 425 463 505 515 829 886 958 1105 1362 1411 2641 2959", "structure_Å": "C1 0.00 0.00 1.37; H2 -1.53 0.12 1.77; C3 1.34 -0.05 1.96; H4 1.73 -1.09 2.21; H5 1.65 0.62 2.77; O6 -2.71 0.14 1.40; W(s) -0.30 -1.56 -0.04; W(s) -1.23 1.19 0.07; W(s) 1.49 1.10 0.05; W(s) 2.48 -1.47 0.09; W(s) -3.05 -1.47 0.06; W(s) -4.01 1.16 0.05"}}, "run_times": ["a search for a fragment's poses with the learned potential PET-MAD (69 atoms): 95 s on 16 vCPUs (Intel Xeon).", "a search for a step's saddles with the learned potential PET-MAD (70 atoms): 1,238 s on 16 vCPUs (Intel Xeon).", "rev-vdW-DF2 search for a saddle and its ends in our DFT code, with the learned potential PET-MAD choosing the steps, 2 runs (70 atoms): 601 to 1,048 s each on 16 vCPUs (AMD EPYC).", "rev-vdW-DF2 relaxation of a slab in our DFT code (64 atoms): 78 s on 16 vCPUs (Intel Xeon).", "rev-vdW-DF2 single point on a slab in our DFT code, with a search for lower electronic states, 3 runs (64 to 70 atoms): 35 to 337 s each on 16 vCPUs (AMD EPYC).", "r²SCAN+rVV10 single point on a slab in our DFT code, with a search for lower electronic states, 2 runs (64 to 70 atoms): 167 to 196 s each on 16 vCPUs (AMD EPYC, Intel Xeon).", "optB88-vdW single point on a slab in our DFT code, with a search for lower electronic states, 2 runs (64 to 70 atoms): 75 to 105 s each on 16 vCPUs (AMD EPYC).", "RPBE single point on a slab in our DFT code, with a search for lower electronic states, 2 runs (64 to 70 atoms): 36 to 86 s each on 16 vCPUs (AMD EPYC, Intel Xeon).", "searches for saddles and their ends with a learned potential, and not DFT (70 atoms): 13 s on one shared H100.", "rev-vdW-DF2 force constants of an adsorbate by finite differences in our DFT code (70 atoms): 966 s on 16 vCPUs (AMD EPYC)."]}